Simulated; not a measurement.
{"property": "migration barrier of a dopant or an impurity", "host": "HfSiO4", "host_structure": "zircon-type", "guest": "In", "defect": "interstitial In", "charge": 3, "unpaired_electrons": 0, "choice_of_charge": "A rough first look in r²SCAN tried the charges +3 and +1. This one was taken as the lowest of those over part of the gap. It needn't be the stable one at a given Fermi level.", "definition": "The highest point of the lowest path that was found on which the guest can travel without end in at least one direction, counted from the defect's lowest form (a form is a relaxed local minimum), at a fixed charge and spin. As for diffusion in equilibrium, the path needn't pass through that form, though a guest that starts there has to get out of it first. The guest may take a host atom's site while that atom stays beside it (within 3.3 Å for the lowest form, unless the path has a lower one, and about 4.7 Å on the way, or 0.3 Å more in the larger cell). It leaves out the energy to form the defect, and any trapping at others.", "method": "Plane-wave PAW DFT in our DFT code, on the host's r²SCAN lattice, with the supercell fixed and all atoms free. Forms were relaxed from many starts and joined by climbing-image elastic bands, in r²SCAN at 420 eV, in 96 sites with one mean-value k-point. The search then went on from its low forms and hops in 324 sites with the Γ point. In all it took 91 relaxations and 54 bands in r²SCAN. r²SCAN's barrier is from single points on the deciding structures, at 520 eV with one mean-value k-point. HSE06's adds to each of those the change from r²SCAN to HSE06 in the 96-site cell, where both relaxed the forms and the bands. HSE06 had no search of its own. The barrier has no spin polarisation. Single points at 420 eV, with the searches' k-points, then tested the lowest form and the highest saddle against r²SCAN's triplet and, if that lay under 2.5 eV above, against a start with opposite spins. Warnings about magnetism can come from those. A charged cell has a uniform background, and no correction, which would nearly cancel in a barrier. There is no zero-point, thermal, spin–orbit or added dispersion term.", "known_errors": "Against measured barriers of interstitials, r²SCAN missed 13 in covalent semiconductors, mostly silicon, by 0.11 eV on average (at worst 0.75 too low); 5 of H, Li and He in TiO₂, SnO₂ and In₂O₃ by 0.42 eV on average (at worst 1.15 too low); and 10 loosely measured ones, most in nitrides, by 0.43 eV on average (at worst 1.15 too low). HSE06 did about as well. None was of a halogen or in HfO₂, ZrO₂ or Al₂O₃, and a measured barrier can include trapping or be along a harder direction. The search can miss a lower form or path. A second one, with other random starts and twice the effort, moved 3 of 97 barriers by over 0.1 eV. VASP, on the same structures, came within 0.02 eV of 18 r²SCAN barriers of closed-shell defects in hosts with a gap, on average, and 0.11 at worst.", "migration_barrier_eV": {"r2SCAN": 0.39, "HSE06": 0.47}, "r2SCAN_barrier_is_for_travel": "along [0 0 1]", "directions": {"about": "These are r²SCAN's as relaxed, and those by extent count from form A. Directions and planes are in the conventional cell, and stand for their equivalents, which together may span more dimensions than one path does. All but the lowest had a lighter search, and so are upper bounds.", "r2SCAN_barriers_by_extent_of_travel_eV": {"along [0 0 1]": 0.39, "in all three dimensions": 1.66}}, "path": {"about": "Structures and energies here are r²SCAN's as relaxed, before the final single points, and energies count from form A. A letter stands for all of a form's copies by symmetry, and a hop may be taken either way. Up to five of the lowest forms are listed, with those on the path. Other atoms than those named may lie well off their sites.", "forms": {"A": {"r2SCAN_energy_eV": 0.0, "is": "In between the sites, with a displaced Si atom 3.2 Å from it. Nearest to the guest are 2 O at 1.92 Å and 2 O at 2.20 to 2.21 Å."}, "B": {"r2SCAN_energy_eV": 0.11, "is": "In between the sites. Nearest to the guest are 6 O at 2.03 to 2.19 Å."}, "C": {"r2SCAN_energy_eV": 0.65, "is": "In between the sites. Nearest to the guest are 6 O at 1.95 to 2.37 Å."}, "D": {"r2SCAN_energy_eV": 0.79, "is": "In between the sites. Nearest to the guest are 5 O at 1.97 to 2.29 Å."}}, "hops": [{"hop": 1, "between": ["B", "B"], "largest_moves": "In by 1.5 Å", "r2SCAN_energies_along_it_eV": [0.11, 0.25, 0.39, 0.25, 0.11], "is_the_highest": true}], "a_sequence_of_hops_that_repeats": [1], "at_the_highest_saddle": "Nearest to the guest are 4 O at 2.02 to 2.06 Å and 2 O at 2.41 Å.", "r2SCAN_top_of_the_lowest_path_found_that_passes_through_A_as_relaxed_eV": 1.27}, "r2SCAN_as_relaxed_by_sites_in_the_supercell_eV": {"96": 0.29, "324": 0.39, "96, for the larger cell's form and saddle": 0.29}, "structures": {"about": "The cells are the host's r²SCAN ones. The atoms are those within 4.5 Å of the guest, in Å from it, as r²SCAN relaxed them. The saddle needn't lie beside the lowest form.", "space_group": "I4_1/amd (141)", "conventional_cell_ang": [[6.582, 0.0, 0.0], [0.0, 6.582, 0.0], [0.0, 0.0, 5.971]], "supercell_ang": [[-9.872, 9.872, 8.957], [9.872, -9.872, 8.957], [9.872, 9.872, -8.957]], "lowest_form": ["In 0.00 0.00 0.00", "O -1.29 -0.39 -1.36", "O 0.38 1.27 1.38", "O 2.16 -0.21 -0.40", "O 0.20 -2.16 0.42", "O -1.15 2.23 -1.11", "O -2.23 1.14 1.13", "O 1.02 1.01 -2.46", "O -1.02 -1.03 2.48", "Si 2.32 1.05 -1.48", "Si -1.05 -2.33 1.50", "Hf -1.08 -2.42 -1.65", "Hf 2.42 1.07 1.67", "O 1.06 -2.31 -1.90", "O 2.31 -1.07 1.92", "Si -2.27 2.26 0.01", "O 2.36 2.22 -0.38", "O -2.23 -2.37 0.39", "Hf -1.03 0.90 -3.06", "Hf 2.37 -2.37 0.01", "Hf -0.91 1.02 3.07", "O -0.97 -1.15 -3.54", "O 1.15 0.97 3.56", "O -3.09 0.91 -2.65", "O -0.92 3.08 2.67", "O 0.22 4.27 0.39", "O -4.28 -0.23 -0.38", "O 2.37 3.11 1.96", "O -3.12 -2.38 -1.95", "Si 2.28 -2.31 -2.97", "Si 2.30 -2.29 2.99", "O 3.51 0.96 -2.56", "O -0.96 -3.51 2.57", "O -2.20 3.87 0.52", "O -3.87 2.19 -0.51"], "highest_saddle": ["In 0.00 0.00 0.00", "O 0.45 1.91 0.47", "O -1.91 -0.45 -0.47", "O 1.77 -0.46 -0.96", "O 0.46 -1.77 0.96", "O -0.46 1.55 -1.79", "O -1.55 0.46 1.79", "Si 1.85 -1.85 0.00", "Hf -1.95 1.95 0.00", "Si -1.77 -1.74 -1.52", "Si 1.74 1.77 1.52", "O -0.42 -1.60 -2.41", "O 1.60 0.42 2.41", "Hf 1.78 1.84 -1.58", "Hf -1.84 -1.78 1.58", "O 2.87 1.75 0.38", "O -1.75 -2.87 -0.38", "O 1.76 -2.92 -1.15", "O 2.92 -1.75 1.15", "O 1.63 0.47 -3.34", "O -0.47 -1.63 3.34", "Si -1.65 1.64 -2.95", "Si -1.64 1.65 2.95", "Hf 1.65 -1.67 -3.04", "Hf 1.67 -1.65 3.04", "O -2.90 1.76 -1.90", "O -1.76 2.90 1.91", "O -1.69 3.85 -0.43", "O -3.85 1.69 0.43", "O -2.91 -1.71 -2.63", "O 1.71 2.91 2.63", "O 1.64 3.80 -1.10", "O -3.80 -1.64 1.10", "O -1.68 0.42 -4.01", "O -0.42 1.68 4.01"]}, "warnings_in_any_run_including_those_set_aside": {"cutoff_below_recommended": "The cutoff of 420 eV is below the recommended 500 eV.", "changed_orbitals": "An atom's p, d or f electrons moved to other orbitals or atoms between two SCF runs.", "neb_end_point": "The last end point is at least 0.126 eV higher than another geometry on the same side of the energy maximum, so the barrier from this end point is underestimated."}, "run_times": ["a first look at one charge, with several r²SCAN relaxations side by side, in our DFT code (97 atoms): 246 s on 16 vCPUs (AMD EPYC).", "a stretch of the search, which is many r²SCAN relaxations and elastic bands, in our DFT code, 2 runs (97 to 325 atoms): 4,360 to 5,036 s each on 16 vCPUs (AMD EPYC).", "r²SCAN single point, in our DFT code, 2 runs (97 atoms): 20 to 28 s each on 16 vCPUs (AMD EPYC).", "r²SCAN single point, at the higher cutoff and on the finer mesh, in our DFT code, 3 runs (325 atoms): 135 to 147 s each on 16 vCPUs (AMD EPYC).", "relaxations in r²SCAN and then in HSE06, in our DFT code, 2 runs (97 atoms): 82 to 98 s each on 16 vCPUs (AMD EPYC).", "elastic bands in r²SCAN and then in HSE06, with their ends' relaxations, in our DFT code (97 atoms): 390 s on 16 vCPUs (AMD EPYC).", "HSE06 single point, in our DFT code (97 atoms): 65 s on 16 vCPUs (AMD EPYC).", "r²SCAN single points that test a closed shell against spin-polarised states, in our DFT code, 3 runs (97 to 325 atoms): 69 to 347 s each on 16 vCPUs (AMD EPYC)."]}